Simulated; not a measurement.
{"formula": "Na3Ca2TaO6", "space_group": "Fddd", "property": "Seebeck coefficient against doping and temperature", "of": {"carriers": "holes"}, "method": {"name": "Boltzmann equation at a constant relaxation time, on r²SCAN's bands with spin–orbit coupling", "program": "The DFT code and BoltzTraP2 26.3.1", "known_error": "In our only tests with gaps over 1 eV in r²SCAN, on three oxides and TiCoSb, whose gaps reach 2.2 eV, it fell short of all 14 measured coefficients, typically by a third. Our checks add no k-points between the lines that a note describes, so a value can occasionally be off by several times what they show, above all where many bands cross near an edge, as in a supercell."}, "notes": ["Each mass is that of one parabolic band with as many holes and the same conductivity or Seebeck coefficient.", "The values without an axis are for grains of all orientations side by side.", "While one sign of carrier conducts, the coefficient depends on how the relaxation time changes with energy, and not on its length. The second set of values has scattering in proportion to the density of states, which in doped crystals missed measurements by more, nearly always falling short, and sometimes had the wrong sign.", "Doping only moves the Fermi level in the static crystal's bands, which is crude at 10²¹ per cm³. Phonon drag and polarons are left out, and whether the crystal can be so doped or so heated isn't calculated.", "The remaining notes are on the crystal's structure and ground state.", "In a wide-gap oxide of Ti, V, Nb, Ta, Mo or W, the gap in r²SCAN is typically 0 to 15% below the measured edge of absorption, by our tests."], "caution": "Some of these results are doubtful; see the notes after them.", "values": {"net_doping_per_cm3": [1e+18, 1e+19, 1e+20, 1e+21], "seebeck_coefficient_microvolt_per_K": {"300 K": [744, 546, 350, 165], "600 K": [829, 631, 432, 237], "900 K": [872, 673, 475, 278]}, "seebeck_coefficient_with_scattering_by_density_of_states_microvolt_per_K": {"300 K": [678, 480, 283, 96], "600 K": [773, 574, 376, 183], "900 K": [827, 628, 430, 235]}, "seebeck_coefficient_by_axis_microvolt_per_K": {"a": {"300 K": [747, 548, 352, 170], "600 K": [828, 629, 431, 235], "900 K": [864, 666, 467, 269]}, "b": {"300 K": [773, 575, 378, 195], "600 K": [876, 678, 480, 286], "900 K": [917, 718, 520, 323]}, "c": {"300 K": [736, 537, 340, 154], "600 K": [812, 614, 416, 220], "900 K": [856, 658, 460, 262]}}, "conductivity_over_relaxation_time_1e18_per_ohm_m_s": {"300 K": [0.006, 0.059, 0.59, 5.1], "600 K": [0.0035, 0.035, 0.34, 3.2], "900 K": [0.0024, 0.024, 0.24, 2.3]}, "conductivity_over_relaxation_time_by_axis_1e18_per_ohm_m_s": {"a": {"300 K": [0.007, 0.07, 0.69, 6.0], "600 K": [0.0041, 0.041, 0.41, 3.8], "900 K": [0.0028, 0.028, 0.28, 2.7]}, "b": {"300 K": [0.0021, 0.021, 0.21, 2.0], "600 K": [0.0017, 0.017, 0.17, 1.6], "900 K": [0.0015, 0.015, 0.15, 1.5]}, "c": {"300 K": [0.0087, 0.087, 0.86, 7.2], "600 K": [0.0045, 0.045, 0.45, 4.1], "900 K": [0.0029, 0.029, 0.29, 2.7]}}, "fermi_level_below_the_valence_band_top_eV": {"300 K": [-0.16, -0.1, -0.04, 0.03], "600 K": [-0.4, -0.28, -0.16, -0.03], "900 K": [-0.65, -0.47, -0.29, -0.11]}, "conductivity_mass_in_electron_masses": {"300 K": [4.7, 4.7, 4.8, 5.5], "600 K": [8.2, 8.2, 8.2, 8.9], "900 K": [12, 12, 12, 12]}, "seebeck_mass_in_electron_masses": {"300 K": [7.0, 7.0, 7.0, 7.1], "600 K": [6.7, 6.7, 6.7, 6.6], "900 K": [6.2, 6.2, 6.2, 6.1]}, "highest_power_factor_over_relaxation_time_1e10_W_per_m_K2_s": {"300 K": 14, "600 K": 18, "900 K": 18}, "doping_at_that_power_factor_per_cm3": {"300 K": 9e+20, "600 K": 1e+21, "900 K": 1e+21}, "seebeck_coefficient_at_that_power_factor_microvolt_per_K": {"300 K": 171, "600 K": 237, "900 K": 278}, "gap_of_these_bands_eV": 4.81}, "structure": {"origin_choice": 2, "cell": {"a": 6.573, "b": 9.459, "c": 19.596}, "sites": [["Na", "8a", 0.125, 0.125, 0.125], ["Na", "16g", 0.125, 0.125, 0.2885], ["Ca", "16g", 0.125, 0.125, 0.4556], ["Ta", "8b", 0.125, 0.125, 0.625], ["O", "16f", 0.125, 0.4125, 0.125], ["O", "32h", 0.0907, 0.3712, 0.8014]], "relaxed_in": "r²SCAN", "starting_structure": "a measured one from the Crystallography Open Database"}, "ground_state": {"method": "r²SCAN", "program": "dft", "energy_above_hull_meV_per_atom": 0, "magnetic_order": "none"}, "notes_on_the_results": {"notes": ["The bands have a gap of 4.81 eV, against a gap of 4.83 eV without spin–orbit coupling.", "Within 0.3 eV of their top, the valence bands have maxima at the zone-boundary point k = (0, 1, 1) (one valley, shared by 2 bands), at Γ (one valley, 0.04 eV lower), at Γ (one valley, 0.10 eV lower), at the zone-boundary point k = (0, 0, 1) (one valley, 0.11 eV lower) and further off at other points. Here k is in the reciprocal axes of the conventional cell. Valleys with a barrier of under 15 meV between them count as one. Where two bands cross, the interpolation can make the crossing look like a valley.", "The sums count the calculated bands' states within 1.2 eV of the band edges, with BoltzTraP2's limit on the Fermi function's argument (fd._FD_XMAX) set to 60. For the second set, our script finds the mean squared velocity at each energy in bins of 0.005 meV, on up to eight randomly shifted k-meshes.", "BoltzTraP2 interpolated the bands from 266 k-points that symmetry leaves distinct, and misses further points near the edges by about 1 meV. The crystal's lattice planes lie up to 9.8 Å apart, so each k-point near a band edge was put on a line of 12 across the zone, at right angles to those planes. As a check, the sums were repeated with lines of half as many, and with a Fourier series that is smoother from one line to the next, each time with other random shifts. That changes the given tables of Seebeck coefficients and conductivities by 3% or less, with a coefficient's size taken as at least 86 μV/K and at most 500.", "The highest power factor is sought among the dopings of 10¹⁷ to 10²¹ per cm³ that give the coefficient the carriers' own sign, and leave the Fermi level within 0.5 eV of the gap. At 600 and 900 K it is still rising at one of those limits."]}, "run_times": {"this_property": ["r²SCAN+SOC single point with band energies, 2 runs (24 atoms, 32 k-points): 28 s (bands at 30 k-points) and 53 s (bands at 87 k-points) on 16 vCPUs (AMD EPYC).", "r²SCAN+SOC single point with band energies (24 atoms, 32 k-points, bands at 187 k-points): 3.8 min on 16 vCPUs (Intel Xeon).", "BoltzTraP2, band interpolation and Boltzmann transport, 3 runs (24 atoms, 25 bands): from 40 s (140 irreducible k-points) to 43 s (266 irreducible k-points) on 4 vCPUs (AMD EPYC), summing to 2.0 min.", "BoltzTraP2, band interpolation and search for valleys (24 atoms, 25 bands, 85 irreducible k-points): 3 s on 4 vCPUs (Intel Xeon).", "Together these used 91 vCPU-minutes."]}}